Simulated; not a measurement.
{"formula": "Cs3Mo2Cl9", "space_group": "P6_3/mmc", "property": "magnetocrystalline anisotropy and orbital moments", "method": {"name": "r²SCAN with spin–orbit coupling, in the projected form, by second variation, without the spins' canting", "program": "dft", "known_error": "On insulators with first-row d³ or high-spin d⁵ ions in our tests, it missed the measured anisotropy by up to 0.35 meV per magnetic atom. On eight of those in the DFT code, second variation missed by up to 0.13 meV, which was half of that crystal's measured value, and gave the wrong sign for one with a tiny anisotropy. r²SCAN has no unique form for spins that can tilt. On 60 random magnets with small cells, in the DFT code but with older PAW data and coarser k-meshes, the spin–orbit part in its multicollinear form, which we trust less, differed from the projected form's by a median of 21%, and had the other sign for 6."}, "notes": ["With 4d and 5d ions we have set three insulators against measurements, whose sizes are uncertain by a factor of two or three. For SrRu₂O₆ and NaOsO₃ r²SCAN gave the measured easy axis, but a smaller size, by up to about five times, or fifteen with canting left out. For (NH₄)₂ReF₆, with rubidium standing in for its ammonium, it gave about twice the size that a powder's susceptibility suggests, and the other sign.", "The anisotropy is for 0 K, and includes the dipolar energy. We haven't tested the orbital moments against measurements.", "An element's sites are numbered as they come in the structure.", "The remaining notes are on the crystal's structure and ground state.", "r²SCAN+U+rVV10 can choose the wrong magnetic order, or give one to a crystal that really has none."], "caution": "The crystal's structure or ground state is in some doubt; see the notes after the results.", "structure": {"cell": {"a": 7.224, "c": 18.09}, "sites": [["Cs", "2b", 0, 0, 0.25], ["Cs", "4f", "1/3", "2/3", 0.0744], ["Mo", "4f", "1/3", "2/3", 0.662], ["Cl", "6h", 0.5073, 0.0146, 0.25], ["Cl", "12k", 0.1724, 0.3448, 0.5891]], "relaxed_in": "r²SCAN+U+rVV10 (U = 2.7 eV on Mo)", "starting_structure": "a measured one from the Crystallography Open Database"}, "values": {"anisotropy_constant_MJ_per_m3": 0.015, "anisotropy_energy_meV_per_magnetic_atom": 0.019, "easy_axis": "c", "direction_is_clear_of_the_known_error": false, "orbital_moments_μB": {"spins along c": {"Mo": -0.051, "Cl2": 0.003}, "spins along [120]": {"Mo": -0.047, "Cl2": 0.003}}}, "ground_state": {"method": "r²SCAN+U+rVV10", "program": "dft", "energy_above_hull_meV_per_atom": 0, "magnetic_order": "antiferromagnetic"}, "notes_on_the_results": {"notes": ["In the calculated order, spins are opposed in all of the Mo–Mo pairs at 3.18 Å. The real crystal's pattern can be another.", "Spin–orbit coupling is added to the collinear state by second variation. In r²SCAN the spin moments within atomic spheres are Mo ±1.93, Cl2 ±0.04 μB. This calculation leaves out the U, so its moments and gap differ from the ground state's. Without spin–orbit coupling, and on a rough k-mesh, the gap is about 2.5 eV.", "The easiest direction comes out as c. Spins along [120] cost 0.0186 meV per magnetic atom more, and along a, the hardest, 0.0186. The barrier between the first two is K = 0.0145 MJ/m³. K is less than semilocal functionals usually miss by in an insulator, so which direction is easier isn't settled. The order has less symmetry than the crystal, and this is for the domain whose spins are reversed by the shortest step along [110] and kept by that along a.", "In meV per magnetic atom, the energy along [120] less that along c is made of +0.0342 from spin–orbit coupling in second variation and −0.0157 from the dipolar fields between the atoms (without a sample's shape). Half the change in each element's spin–orbit energy is Cs +0.0053, Mo +0.0374, Cl −0.0120. That splits what two elements cause together equally between them, and would add up to the first part if second order were exact.", "Orbital moments are means over a site's atoms, projected on orthogonalised (Löwdin) atomic orbitals, in second variation, and positive where parallel to the atom's spin.", "The dipolar part is summed over the spin density of the run without spin–orbit coupling. It leaves out each atom's field on itself, taking an atom to be all the points that lie nearest to it. With touching spheres as the atoms, it would be −0.0162 meV per magnetic atom, in place of −0.0157.", "In its projected form, r²SCAN sees the spin density only along the direction that is being tested, so a tilt of the spins away from that direction has no exchange field. Symmetry lets the spins cant when they lie along some of these directions. The projected form leaves out the energy of that canting, which can exceed the whole anisotropy, and reverse its sign. Second variation in the multicollinear form, which includes canting but can also give an ion a false anisotropy, above all one of spin ½, would make the whole energy along [120] less that along c −0.0382 meV per magnetic atom, in place of +0.0186, and a the easiest direction.", "The finest k-mesh has 64 points, with a smearing of 0.05 eV. The directions are compared by their free energies at that smearing. The PAW data and the cutoff, of 495 eV, are the defaults of the DFT code.", "The remaining notes are on the crystal's structure and ground state.", "The gap in r²SCAN+U+rVV10 may be too narrow, but a U on Mo or W can also open a gap in a crystal that is really a metal.", "A U works against bonds between atoms of Mo or W, and favours moments in their place: in our tests with r²SCAN, it removed the pairs of MoO₂'s measured structure, and took the real La₂Mo₂O₇ from 9 to 67 meV per atom above the hull. Here such atoms have moments and lie near enough to bond, so those moments, the structure and any gap may be false, and the crystal may seem more stable than it is."]}, "run_times": {"this_property": ["r²SCAN single point (56 atoms, 8 k-points, spin-polarised): 27 s on 16 vCPUs (Intel Xeon).", "NumPy and SciPy, dipolar sum over the spin density: 46 s on 16 vCPUs (Intel Xeon).", "r²SCAN single point with force-theorem magnetic anisotropy, continued from the converged state, 3 runs (56 atoms, 8 k-points, spin-polarised): from 5.0 min to 9.0 min (64-point k-mesh for the non-self-consistent bands) on 16 vCPUs (Intel Xeon), summing to 22 min.", "Together these used 6.1 vCPU-hours."]}}